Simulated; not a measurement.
{"formula": "VN", "space_group": "Fm-3m", "property": "relaxed structure and formation energy", "method": {"name": "r²SCAN", "program": "dft", "known_error": "On magnetic metals in our tests, it missed measured formation enthalpies by 0.08 eV per atom and volumes by 2% on average."}, "notes": ["A learned potential took the relaxation's first steps, and DFT finished it. No distortion of lower symmetry was looked for, except any that an order of spins or orbitals brings, so the crystal may be unstable against one.", "The hull is built from a list of measured and predicted phases of these elements, in the same method. Most of those were relaxed by a learned potential and then loosely by DFT, which in a few left the potential's cell as it was.", "In our tests the cohesive energies of 22 transition metals missed by 0.4 eV per atom on average, and a compound carries its elements' errors in proportion.", "The states at the Fermi level are averaged over about 0.1 eV.", "The formation energy is relative to bcc V and N₂ molecules.", "A real form can lie above another if it is made at high pressure or temperature. DFT can also misrank two forms, as r²SCAN puts rutile above anatase, and hcp Co above bcc.", "r²SCAN can give a metal moments that are too large, or that the real one lacks, and can choose the wrong order."], "structure": {"cell": {"a": 4.148}, "sites": [["V", "4a", 0, 0, 0], ["N", "4b", 0.5, 0.5, 0.5]], "relaxed_in": "r²SCAN", "before_relaxation": {"source": "a measured one from the Crystallography Open Database", "space_group": "Fm-3m", "cell": {"a": 4.133}, "sites": [["V", "4a", 0, 0, 0], ["N", "4b", 0.5, 0.5, 0.5]]}}, "values": {"formation_energy_eV_per_atom": -1.223, "energy_above_hull_meV_per_atom": 132, "cohesive_energy_eV_per_atom": 5.95, "band_gap_eV": 0.0, "states_at_fermi_level_per_eV_per_atom": 0.8, "unenhanced_sommerfeld_coefficient_mJ_per_K2_per_mol_of_atoms": 1.89, "density_g_per_cm3": 6.05, "volume_Å3_per_atom": 8.92, "magnetic_order": "antiferromagnetic", "kind_of_order_is_decided_in_this_method": true, "net_moment_μB_per_formula_unit": 0.0, "dimensions_of_bonding": 3, "is_polar": false, "nearest_neighbours_Å": {"V–N": 2.07}, "neighbours": {"V": "6 N at 2.07 Å and 12 V at 2.93 Å [VN₆ octahedron]", "N": "6 V at 2.07 Å"}, "lowest_mixture_of_other_formulas": [{"formula": "V5N6", "space_group": "P6_3/mcm", "share_of_atoms": 0.688, "formation_energy_eV_per_atom": -1.174, "structure_is_by_analogy": true}, {"formula": "V3N2", "space_group": "R-3c", "share_of_atoms": 0.312, "formation_energy_eV_per_atom": -1.151, "structure_is_by_analogy": true}], "energy_above_that_mixture_meV_per_atom": -56}, "measured": ["Measured at an unlisted temperature: a = 4.133 Å (Sharygin et al., Minerals, 2020; COD 1557477). The relaxed volume is 1.1% larger.", "The measured enthalpy of formation is −1.125 eV per atom, by combustion calorimetry, taken here to be of the form with space group Fm-3m (quoted by Storms, Los Alamos Scientific Laboratory Report LA-2942, 1964).", "The measured bulk modulus is 267.7 GPa, from elastic constants by acoustic microscopy, on a single-crystal film (quoted by Cañas and Ambacher, arXiv:2609.18365, 2026).", "The measured isotropic shear modulus is 156 GPa, at room temperature, from the elastic constants, on a single crystal (assessed by Lu et al., Acta Materialia, 2007).", "The measured isotropic Young's modulus is 393 GPa, at room temperature, from the elastic constants, on a single crystal (assessed by Lu et al., Acta Materialia, 2007).", "The measured isotropic Poisson's ratio is 0.256, at room temperature, from the elastic constants, on a single crystal (assessed by Lu et al., Acta Materialia, 2007).", "The measured hardness is 10 GPa, a Vickers hardness, in the limit of large loads, by indentation, on a single crystal (Wang et al., Crystal Growth and Design, 2015).", "The measured heat capacity is 19 J/(K·mol of atoms), at 298 K, by low-temperature calorimetry (quoted by Storms, Los Alamos Scientific Laboratory Report LA-2942, 1964).", "The measured standard entropy is 18.64 J/(K·mol of atoms), at 298 K, from low-temperature heat capacities (quoted by Storms, Los Alamos Scientific Laboratory Report LA-2942, 1964).", "The measured elastic constants are C₁₁ = 533 GPa, C₁₂ = 135 GPa and C₄₄ = 133 GPa, by line-focus acoustic microscopy, on a single-crystal film (quoted by Cañas and Ambacher, arXiv:2609.18365, 2026).", "A measured enthalpy of formation is usually for about 298 K, and from the elements in their standard states. It includes zero-point motion and the heat that the compound and its elements take up from 0 K, which a calculated formation energy leaves out.", "Measured: Sommerfeld coefficient 4.3 mJ/(K²·mol of atoms) (B1, low-temperature specific heat).", "Measured: band gap 0 eV (NaCl type, a metal, no gap).", "Measured: cohesive energy 6.34 eV per atom (NaCl type).", "Measured: cohesive energy 6.24 eV per atom (NaCl type).", "Measured: density 6.102 g/cm³ (NaCl type, X-ray density).", "Measured: density 6.11 g/cm³ (cubic).", "Measured: formation enthalpy -218 kJ/mol, or -1.13 eV/atom (face centred cubic).", "Measured: formation enthalpy -52 kcal/mol (298 K).", "Measured: formation enthalpy -217.2 kJ/mol, or -1.126 eV/atom (298 K).", "Measured: volume 8.77 Å³/atom (diffraction).", "Measured: volume 8.82 Å³/atom (293 K, diffraction)."], "notes_on_the_results": {"notes": ["The crystal lies 132 meV per atom above another structure of this formula, one from the Materials Project in space group P-6m2. That structure has a formation energy of −1.355 eV per atom and 8.5 Å³ per atom, and is listed with 2 atoms in its primitive cell. On its own mesh of k-points, that structure's gap is zero in r²SCAN.", "The relaxed crystal is itself among the listed phases, one from the Materials Project, and the Materials Project or the COD lists a sample in its space group.", "In its magnetic order, a distortion strains the crystal by up to 2.0%, which is averaged out in the structure that is given. Before that averaging, V has 6 N (4 at 2.05 and 2 at 2.12 Å)."]}, "run_times": {"relaxation_and_ground_state": ["r²SCAN single point, 9 runs: from 2 s (2 atoms, 16×16×16 k-mesh, light settings) to 51 s (4 atoms, 2,048 k-points, spin-polarised, light settings) on 4 vCPUs (AMD EPYC), summing to 2.1 min.", "r²SCAN single point, 3 runs (8 atoms, spin-polarised): from 15 s (1,024 k-points, light settings) to 41 s (3,456 k-points) on 16 vCPUs (AMD EPYC), summing to 76 s.", "r²SCAN relaxation, 6 runs (spin-polarised): from 14 s (4 atoms, 1,323 k-points, 5 steps) to 36 s (2 atoms, 23×23×23 k-mesh, 5 steps) on 4 vCPUs (AMD EPYC), summing to 2.2 min.", "r²SCAN relaxation, 5 runs (spin-polarised): from 12 s (8 atoms, 600 k-points, 6 steps) to 81 s (8 atoms, 588 k-points, 9 steps) on 16 vCPUs (AMD EPYC), summing to 3.7 min.", "r²SCAN relaxation, with its SCF unconverged (2 atoms, 17×17×17 k-mesh, spin-polarised, 4 steps): 34 s on 4 vCPUs (AMD EPYC).", "r²SCAN single point with band energies (4 atoms, 6,912 k-points, bands at 499 k-points, spin-polarised): 19 s on 16 vCPUs (Intel Xeon).", "Together these used 1.7 vCPU-hours."]}}